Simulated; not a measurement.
{"formula": "Sr2MoO4", "space_group": "Pbca", "property": "vacancy", "of": {"defect": "O vacancy", "site": ["O", "8c", -0.0011, 0.6621, 0.4638], "charge": 0}, "method": {"name": "r²SCAN+U (U = 2.7 eV on Mo) supercell, relaxed in a fixed cell", "program": "dft", "known_error": ""}, "notes": ["It is in an antiferromagnetic supercell of 112 atoms that repeats every 11.5 Å.", "With a U, the energy of elemental O has a shift that is fitted to measured formation enthalpies.", "In the compound the chemical potential of O is at most its element's, and wherever it is lower, the vacancy costs less by as much.", "Only the neutral defect was calculated, though in a crystal with a gap a charged one may cost less.", "An element's sites are numbered in the order in which the structure lists them.", "The remaining notes are on the crystal's structure and ground state.", "The crystal's structure is within 0.1 Å of space group Cmce.", "The gap in r²SCAN+U may be too narrow, but a U on Mo or W can also open a gap in a crystal that is really a metal.", "r²SCAN+U can choose the wrong magnetic order, or give one to a crystal that really has none."], "caution": "The crystal's structure or ground state is in some doubt; see the notes after the results.", "structure": {"cell": {"a": 5.646, "b": 12.471, "c": 5.756}, "sites": [["Sr", "8c", -0.0004, 0.1442, 0.4887], ["Mo", "4a", 0, 0, 0], ["O", "8c", -0.0011, 0.6621, 0.4638], ["O", "8c", 0.2452, 0.5112, 0.7448]], "relaxed_in": "r²SCAN+U (U = 2.7 eV on Mo)", "starting_structure": "a calculated one from the Alexandria database"}, "values": {"formation_energy_with_its_atom_put_in_its_element_eV": 5.33, "element_as": "O₂'s fitted energy", "change_of_net_moment_muB": 2.0}, "ground_state": {"method": "r²SCAN+U", "program": "dft", "energy_above_hull_meV_per_atom": 0, "magnetic_order": "antiferromagnetic"}, "notes_on_the_results": {"notes": ["Of the sites that DFT relaxed, the cheapest is O1.", "Relaxing moves the nearest atoms: 1 Mo by 0.13 Å inwards; 1 Sr by 0.09 Å outwards.", "The crystal's gap in r²SCAN+U is 1.15 eV, and the vacancy leaves no level deep in it, and no free electrons or holes. Its filled levels lie in the valence band or near it, so any electrons that it frees lie that low, which doesn't rule out a deep donor.", "Taken as a simple anion's, the vacancy frees two electrons. A U can hold them on single atoms, so relaxations were started with them on chosen atoms, and with none chosen. In the lowest, they go partly to 1 Mo at 2.0 Å from the empty site. The moment within that atom's sphere is 1.6 μB, against 1.0 in the crystal. Every start ended in that state. Other placements may be lower.", "A learned potential (PET-OMat) gave DFT its first guesses. It also pushed the atoms around this vacancy to look for other minima, and the lowest that it reached in that way led DFT to the same energy as another starting structure. Also relaxed: O2, 0.15 eV higher (its largest move is O's 0.23 Å).", "The remaining notes are on the crystal's structure and ground state.", "Against the structure on which the magnetic orders were first compared, the lowest one's relaxation strains the crystal by up to 1.9% and shifts atoms by up to 0.06 Å."]}, "run_times": {"this_property": ["The learned potential PET-OMat, relaxations of a supercell with a vacancy (111 atoms, 2 defect positions): 2.1 min on 16 vCPUs (AMD EPYC).", "r²SCAN+U relaxation in a fixed cell, 10 runs (6 k-points, spin-polarised): from 2.9 min (112 atoms, 6 steps) to 10 min (111 atoms, 8 steps) on 16 vCPUs, summing to 61 min.", "r²SCAN+U single point, 4 runs (spin-polarised): from 14 s (28 atoms, 24 k-points) to 7.2 min (111 atoms, 3×3×3 k-mesh) on 16 vCPUs (AMD EPYC), summing to 14 min.", "Together these used 21 vCPU-hours.", "Its runs, timed or not, include those on the perfect crystal, but not any shared ones behind its element's energy."]}}